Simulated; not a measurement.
{"formula": "LiPoO2Br", "space_group": "P2_1/m", "property": "relaxed structure and formation energy", "method": {"name": "r²SCAN", "program": "our DFT code", "known_error": "On oxides and halides in our tests, it missed measured formation enthalpies by 0.07 eV per atom and volumes by 1% on average."}, "notes": ["A learned potential took the relaxation's first steps, and DFT finished it. No distortion of lower symmetry was looked for, except any that an order of spins or orbitals brings, so the crystal may be unstable against one.", "The values with spin–orbit coupling rest on a further run, with no atom moved. All the others leave it out. In our tests on six compounds, our DFT code and VASP differed by 0.01 eV per atom on average in the coupling's effect on the formation energy.", "The hull is built from a list of measured and predicted phases of these elements, in the same method. Most of those were relaxed by a learned potential and then loosely by DFT, which in a few left the potential's cell as it was.", "Without spin–orbit coupling, which lowers free atoms of Tl, Pb, Bi and Po, the cohesive energy is too high.", "The density takes Po's mass number as 209.", "A label such as O1 counts that element's sites, in the structure's order.", "Our list of phases has no other structure of this formula, so none was compared.", "Nearly all the compounds of Po from which the hull is built are copies of like elements' compounds, so a missing competing phase is likelier than usual.", "Polonium has no stable isotope, so this crystal is radioactive.", "Without spin–orbit coupling, the gap in r²SCAN of a compound of Pb, Bi or Po can be far wider than the real one, as it is in PbTe and Bi₂Te₃.", "With spin–orbit coupling a gap in r²SCAN is usually too narrow, so it needn't be nearer the real one than the gap without."], "structure": {"cell": {"a": 6.346, "b": 4.103, "c": 7.192, "beta": 89.46}, "sites": [["Li", "2e", 0.0676, 0.25, 0.3847], ["Po", "2e", 0.19, 0.25, 0.8767], ["O", "2e", 0.0254, 0.25, 0.6485], ["O", "2e", 0.9352, 0.25, 0.0838], ["Br", "2e", 0.4725, 0.25, 0.2684]], "relaxed_in": "r²SCAN", "before_relaxation": {"source": "a guess, made by putting other elements into another crystal's structure, with its cell estimated from like compounds, by learned potentials and a fit to DFT's volumes", "space_group": "P2_1/m", "cell": {"a": 6.284, "b": 4.09, "c": 7.244, "beta": 92.48}, "sites": [["Li", "2e", 0.0717, 0.25, 0.3902], ["Po", "2e", 0.1895, 0.25, 0.8806], ["O", "2e", 0.0146, 0.25, 0.6479], ["O", "2e", 0.9402, 0.25, 0.083], ["Br", "2e", 0.4887, 0.25, 0.2731]]}}, "values": {"formation_energy_eV_per_atom": -1.369, "energy_above_hull_meV_per_atom": 0, "cohesive_energy_eV_per_atom": 3.52, "band_gap_eV": 3.67, "gap_is_direct": false, "least_direct_gap_eV": 3.78, "density_g_per_cm3": 5.81, "volume_Å3_per_atom": 18.73, "magnetic_order": "none", "formation_energy_with_spin_orbit_eV_per_atom": -1.25, "band_gap_with_spin_orbit_eV": 2.96, "least_direct_gap_with_spin_orbit_eV": 3.11, "dimensions_of_bonding": 3, "is_polar": false, "nearest_neighbours_Å": {"Li–O": 1.91, "Po–O": 1.95, "Li–Br": 2.69}, "neighbours": {"Li": "4 O (1 at 1.91, 2 at 2.15 and 1 at 2.33 Å) and 1 Br at 2.69 Å [LiO₄Br square pyramid]", "Po": "4 O (1 at 1.95, 1 at 2.19 and 2 at 2.22 Å), 3 Br (2 at 3.14 and 1 at 3.35 Å) and 2 Li at 3.24 Å [distorted PoO₄Br₃ pentagonal bipyramid]", "O1": "3 Li (1 at 1.91 and 2 at 2.15 Å) and 1 Po at 1.95 Å", "O2": "3 Po (1 at 2.19 and 2 at 2.22 Å) and 1 Li at 2.33 Å", "Br": "1 Li at 2.69 Å and 3 Po (2 at 3.14 and 1 at 3.35 Å)"}, "shortest_distances_of_other_pairs_Å": {"Li–Li": 2.77, "Po–Po": 3.62}, "lowest_mixture_of_other_formulas": [{"formula": "PoO2", "space_group": "Pbca", "share_of_atoms": 0.6, "formation_energy_eV_per_atom": -1.09, "structure_is_by_analogy": true}, {"formula": "LiBr", "space_group": "P6_3mc", "share_of_atoms": 0.4, "formation_energy_eV_per_atom": -1.743, "structure_is_from": "the Materials Project"}], "energy_above_that_mixture_meV_per_atom": -18}, "notes_on_the_results": {"notes": ["Through its 4 O and 1 Br, Li shares edges with 2 Li and 3 Po, and corners with 2 Li (Li–O–Li 145°) and 3 Po. Through its 4 O and 3 Br, Po shares edges with 3 Li and 6 Po, and corners with 3 Li.", "The formation energy is relative to bcc Li, simple cubic Po, O₂ molecules and solid Br₂.", "The PoO₂ in the mixture lies 73 meV per atom below a measured form, which is in space group Fm-3m (COD 1534201).", "The LiBr in the mixture lies 7 meV per atom below its usual form, which is in space group Fm-3m (COD 9008664).", "The relaxed crystal is itself among the listed phases, one built by analogy with a form of LiTeBrO₂.", "No moments survive from a start with parallel spins.", "The band gap is indirect, from the zone-boundary point k = (0.5, 0, 0.5) to a point near k = (0, 0.3, 0.5). The least direct gap lies at a point near k = (0, 0.32, 0.17). Here k is in the reciprocal axes of the conventional cell."]}, "run_times": {"relaxation_and_ground_state": ["The learned potential PET-MAD, first guess at the structure, which DFT may not use (10 atoms): 16 s on 4 vCPUs (Intel Xeon).", "Our DFT code, r²SCAN single point, 2 runs (10 atoms): 11 s (32 k-points) and 41 s (48 k-points, spin-polarised) on 4 vCPUs (Intel Xeon).", "Our DFT code, r²SCAN relaxation (10 atoms, 48 k-points, 18 steps): 4.1 min on 4 vCPUs (Intel Xeon).", "Our DFT code, r²SCAN relaxation (10 atoms, 216 k-points, 2 steps): 14 s on 16 vCPUs (Intel Xeon).", "Our DFT code, r²SCAN single point with band energies (10 atoms, 48 k-points, bands at 118 k-points): 9 s on 16 vCPUs (Intel Xeon).", "Our DFT code, r²SCAN single point with band energies (10 atoms, 48 k-points, bands at 63 k-points): 31 s on 4 vCPUs (Intel Xeon).", "Our DFT code, r²SCAN+SOC single point with band energies, 2 runs (10 atoms, 32 k-points): 29 s (bands at 16 k-points) and 4.1 min (with a search for the band edges over many further k-points) on 16 vCPUs (Intel Xeon).", "Together these used 1.7 vCPU-hours."]}}